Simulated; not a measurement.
{"step": "POF3* → PF2O* + F*", "face": "Rh(111)", "about": "Part of a network of reactions for the thermal atomic layer deposition of Rh on itself. The slab was cut from the crystal at rev-vdW-DF2's lattice (a = 3.811 Å), and is 6.6 Å thick, with its lowest 50% of atoms held. In rev-vdW-DF2's tests of this slab with Cl, CO and an adatom, a finer k-mesh than the energies' moved an energy of adsorption by up to 0.01 eV (0.6%), a wider cell (where the site was the same) by 0.04 eV (2.1%), and more held layers by 0.06 eV (3.0%), where the percentages are of those energies' mean size. The clean slab has no moment in rev-vdW-DF2, but r²SCAN+rVV10 has a magnetic state that is 3 meV an atom lower, which isn't used.", "method": "Plane-wave PAW DFT in our DFT code. rev-vdW-DF2 made the structures and vibrations, from starts that learned potentials proposed, and r²SCAN+rVV10, optB88-vdW and RPBE are single points on those structures. optB88-vdW is close kin to rev-vdW-DF2, so their agreement shows little, and RPBE has no dispersion, so it binds large fragments too weakly. A star marks what is adsorbed. Each fragment is alone in its cell on a clean face, where a film that grows is crowded and rough. Energies are electronic, with no zero-point energy unless they say so. The slab is Rh64, with its lowest 32 atoms held, in a cell of 1.01 nm² by 22.5 Å, with a dipole correction. Its k-mesh is 2×2 shifted for structures and 3×3 shifted for energies, which are extrapolated from a Gaussian smearing of 0.2 eV. Each energy had a search for lower electronic states. rev-vdW-DF2's also tested for a magnet, and the other methods have spin only where it found one. Wavenumbers are with the slab held still, so by the reduced mass the stretch of a bond to one of its atoms is too low, by up to about half where that atom is much the lighter. Reactants and products are each at their lowest found, and apart, from runs that aren't among those timed here. Free molecules and solids were relaxed in rev-vdW-DF2 too, in cells and meshes of their own, and each method has one cutoff for them and the slab. Atoms count as bonded within 1.22 times the sum of their covalent radii plus 0.1 Å, and hollows of different stacking aren't told apart.", "search": "The learned potential PET-MAD began 18 scans and 40 guesses with the bonds half made, and refined the lowest, which it also tried at 24 other places. Another learned potential climbed from 32 copies of the lowest tops. DFT tried 3 of the lowest paths, and a lower one may exist. Moves between sites and conformers are taken to be faster than the step. One calculator jumped between all these structures, which is the likely cause of any warning on its trajectory's energy.", "known_errors": ["Against 15 barriers of small molecules on Ru, Rh, Ir and NiAl, derived from measurements (three are those of functionals that match molecular beams, one of them RPBE), the mean absolute error was 0.41 eV (46% of the mean size) in rev-vdW-DF2, 0.50 (55%) in r²SCAN+rVV10, 0.35 (39%) in optB88-vdW and 0.16 (18%) in RPBE. On average rev-vdW-DF2 put the 7 from the gas 0.56 eV (77%) too low, the 5 splittings on the surface 0.29 eV (31%) too low and the 3 recombinations 0.28 eV (22%) too high. In rev-vdW-DF2, 29 differences between them of over 0.2 eV (0.87 on average) were 58% off, and 86% had the right sign. So rev-vdW-DF2 missed our pass mark (0.2 eV and 25%, with differences under 50% off and 85% right in sign). RPBE met it. Trends between faces are barely tested. No measured case had a halogen, a precursor or a large ligand, or was on Mo or a silicide.", "A random 162 steps were searched again on PET-MAD alone, about three times as hard and from another seed. In rev-vdW-DF2 its top was over 0.1 eV lower (about 14% of a typical barrier) in 24, and that much higher in 11. Only 10 of the lower ones were converged saddles that lead to the products, and those were at most 0.5 eV lower.", "As a test of the program alone, VASP made r²SCAN+rVV10 single points on the same structures for 1099 steps of smaller fragments without spin. Its barriers differed from our DFT code's by a mean 0.004 eV (0.6% of their mean size), and by at most 0.03."], "outcome": "On the lowest proposed path DFT found no saddle, and its start relaxed straight to the products. The top is no stationary point: DFT relaxed it with its reacting coordinates held where PET-MAD's path was highest, and with springs on any other bond within the adsorbate that was about to part.", "top_above_the_reactants_eV": {"rev-vdW-DF2": 0.03, "r²SCAN+rVV10": -0.06, "optB88-vdW": 0.02, "RPBE": 0.15, "range": "0.21 eV, of values near zero (0.09 eV without RPBE)"}, "top_above_the_free_molecule_eV": {"rev-vdW-DF2": -0.46, "r²SCAN+rVV10": -0.75, "optB88-vdW": -0.5, "RPBE": 0.62, "range": "1.37 eV, 235% of their mean size (0.29 eV without RPBE)", "signs": "differ, but only by RPBE's"}, "reaction_energy_eV": {"rev-vdW-DF2": -0.58, "r²SCAN+rVV10": -0.72, "optB88-vdW": -0.6, "RPBE": -0.61, "range": "0.14 eV, 22% of their mean size (0.14 eV without RPBE)", "signs": "agree"}, "rates": {"about": "By transition-state theory, at kT/h over the highest in free energy of the top and the two sides, with no tunnelling, diffusion or count of equivalent paths. Where two fragments meet, a constant is per site, and is to be multiplied by both coverages. The adsorbate's atoms vibrate harmonically on a rigid slab, with imaginary modes and those under 50 cm⁻¹ raised to that, which understates the entropy of what is loosely bound.", "°C": [200, 300, 400], "forward": {"rev-vdW-DF2_zero_point_change_to_the_top_eV": -0.03, "rev-vdW-DF2_prefactor_over_the_top_at_300_°C_per_s": "2.7e+12", "log10_rate_constant_per_s": {"rev-vdW-DF2": [12.4, 12.4, 12.5], "r²SCAN+rVV10": [13.0, 13.1, 13.1], "optB88-vdW": [12.5, 12.5, 12.5], "RPBE": [11.1, 11.4, 11.6], "range": [1.9, 1.7, 1.5], "range_without_RPBE": [0.6, 0.7, 0.6]}}, "backward": {"rev-vdW-DF2_zero_point_change_to_the_top_eV": 0.0, "rev-vdW-DF2_prefactor_over_the_top_at_300_°C_per_s": "4.8e+11", "log10_rate_constant_per_s": {"rev-vdW-DF2": [5.3, 6.4, 7.2], "r²SCAN+rVV10": [4.3, 5.7, 6.7], "optB88-vdW": [5.1, 6.3, 7.1], "RPBE": [3.7, 5.1, 6.1], "range": [1.6, 1.3, 1.1], "range_without_RPBE": [1.0, 0.7, 0.5]}}, "from_the_gas": {"about": "Of an ideal gas that is trapped at every collision, and then either leaves or takes this step, on 15 sites a nm².", "collisions_per_site_and_s_at_10_Pa": [7900.0, 7200.0, 6600.0], "log10_chance_per_collision": {"rev-vdW-DF2": [-0.1, -0.5, -0.9], "r²SCAN+rVV10": [0.0, 0.0, 0.0], "optB88-vdW": [-0.1, -0.3, -0.6], "RPBE": [-11.1, -9.8, -8.9], "range": [11.1, 9.8, 8.9], "range_without_RPBE": [0.1, 0.5, 0.9]}}}, "in_rev-vdW-DF2": {"apart": {"POF3*": "O to 2 Rh; P to 1 Rh", "F*": "F to 3 Rh", "PF2O*": "O to 1 Rh; P to 2 Rh"}, "along_the_path": {"top": {"eV_against_the_top_on_the_structures_mesh": 0.0, "parting_P2–F3_Å": 1.81, "bonded": "O to 1 Rh; P to 2 Rh; F to 1 Rh (×2)"}, "after": {"eV_against_the_top_on_the_structures_mesh": -0.62, "parting_P2–F3_Å": 4.01, "bonded": "O to 1 Rh; P to 2 Rh; F to 3 Rh"}}, "at_the_top": {"bonds_to_the_slab_Å": {"O1–Rh(s)": [2.08], "P2–Rh(s)": [2.28, 2.71], "F3–Rh(s)": [2.28], "F4–Rh(s)": [2.2]}, "own_bonds_Å": {"O1–P2": 1.55, "P2–F3": 1.81, "P2–F4": 1.86, "P2–F5": 1.57}, "bader_charge_e": -0.84, "bader_charges_e": {"O1": -1.26, "P2": 2.62, "F3": -0.72, "F4": -0.7, "F5": -0.78}, "work_function_eV": {"clean": 5.43, "with_it": 6.08}, "d_band_centre_of_the_bonded_atoms_when_clean_eV": -1.77, "largest_move_of_a_slab_atom_Å": 0.07, "wavenumbers_cm-1": "89i 94 101 121 142 218 278 307 336 382 408 465 524 831 952", "structure_Å": "O1 0.00 0.00 2.10; P2 0.77 -1.35 2.10; F3 -0.74 -2.33 2.21; F4 2.41 -0.46 2.15; F5 1.11 -1.83 3.56; Rh(s) -0.08 0.17 0.03; Rh(s) 1.30 -2.24 0.07; Rh(s) -1.43 -2.24 0.03; Rh(s) 2.68 0.11 0.04"}}, "notes": ["Another path has a saddle in rev-vdW-DF2, at +0.21 eV from this top.", "In RPBE the reactant lies above the free molecule at this structure, so that method's rates here mean little.", "No barrier was sought between the gas and its adsorbed state.", "In r²SCAN+rVV10 the top lies below the reactants or the products, so the barrier is only the rise to the higher of those."], "run_times": ["a search for a fragment's poses with the learned potential PET-MAD (69 atoms): 810 s on 16 vCPUs (AMD EPYC).", "a search for a step's saddles with the learned potential PET-MAD (69 atoms): 912 s on 16 vCPUs (AMD EPYC).", "rev-vdW-DF2 search for a saddle and its ends in our DFT code, with the learned potential PET-MAD choosing the steps, 2 runs (69 atoms): 583 to 943 s each on 16 vCPUs (AMD EPYC).", "rev-vdW-DF2 relaxation of a slab in our DFT code (64 atoms): 27 s on 16 vCPUs (AMD EPYC).", "rev-vdW-DF2 single point on a slab in our DFT code, with a search for lower electronic states, 3 runs (64 to 69 atoms): 21 to 409 s each on 16 vCPUs (AMD EPYC).", "r²SCAN+rVV10 single point on a slab in our DFT code, with a search for lower electronic states, 2 runs (64 to 69 atoms): 103 to 198 s each on 16 vCPUs (AMD EPYC).", "optB88-vdW single point on a slab in our DFT code, with a search for lower electronic states, 2 runs (64 to 69 atoms): 43 to 52 s each on 16 vCPUs (AMD EPYC).", "RPBE single point on a slab in our DFT code, with a search for lower electronic states, 2 runs (64 to 69 atoms): 26 to 57 s each on 16 vCPUs (AMD EPYC).", "searches for saddles and their ends with a learned potential, and not DFT (69 atoms): 15 s on one shared H100.", "rev-vdW-DF2 force constants of an adsorbate by finite differences in our DFT code (69 atoms): 479 s on 16 vCPUs (AMD EPYC)."]}